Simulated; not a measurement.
{"formula": "InWOF2", "space_group": "P4/mmm", "property": "effective masses", "method": {"name": "r²SCAN+U without spin–orbit coupling or phonons, as the bare bands' conductivity masses, averaged over each edge's carriers at 300 K", "program": "The DFT code and BoltzTraP2 26.3.1", "known_error": "We have no test on magnets, whose masses depend strongly on the functional and the U."}, "notes": ["A carrier's mass is the harmonic mean over directions.", "The distance to the next band is the least at one k-point, among the states within 0.1 eV of the edge.", "Spin–orbit coupling on its heavy atoms can change the masses markedly.", "The moments are held in their order, which a real crystal may have lost at 300 K. Another order, even of nearly the same energy, can halve or double a heavy mass.", "These masses can depend strongly on the U, and with the same U two codes differed by a quarter in one of our tests. Real carriers in such a crystal may hop as small polarons, which are left out.", "The remaining notes are on the crystal's structure and ground state.", "The gap in r²SCAN+U may be too narrow, but a U on Mo or W can also open a gap in a crystal that is really a metal.", "The magnetic orders were compared without spin–orbit coupling, which is strong on W, and can change which is lowest.", "r²SCAN+U can choose the wrong magnetic order, or give one to a crystal that really has none."], "caution": "The crystal's structure or ground state is in some doubt; see the notes after the results.", "structure": {"cell": {"a": 4.263, "c": 4.13}, "sites": [["In", "1a", 0, 0, 0], ["W", "1d", 0.5, 0.5, 0.5], ["O", "1c", 0.5, 0.5, 0], ["F", "2e", 0, 0.5, 0.5]], "relaxed_in": "r²SCAN+U (U = 3 eV on W)", "starting_structure": "a calculated one from the Alexandria database"}, "values": {"electron_mass_mₑ": 0.37, "electron_masses_by_direction_mₑ": {"in the ab plane": 0.6, "along c": 0.21}, "electron_density_of_states_mass_mₑ": 0.42, "effective_density_of_conduction_states_at_300_K_per_cm3": 6.8e+18, "distance_to_the_next_conduction_band_of_its_spin_eV": 2.6, "hole_mass_mₑ": 2.0, "hole_masses_by_direction_mₑ": {"in the ab plane": 2.9, "along c": 1.2}, "hole_density_of_states_mass_mₑ": 5.6, "effective_density_of_valence_states_at_300_K_per_cm3": 3.3e+20, "distance_to_the_next_valence_band_of_its_spin_eV": 0.0}, "ground_state": {"method": "r²SCAN+U", "program": "dft", "energy_above_hull_meV_per_atom": 460, "magnetic_order": "antiferromagnetic"}, "notes_on_the_results": {"notes": ["The magnetic cell is twice as large as the crystal's primitive cell. That folds the bands, so the next band can be the same one, brought from another wavevector.", "The remaining notes are on the crystal's structure and ground state.", "The lowest calculated mixture of competing phases rests on the fitted energy of W, with which that metal's compounds are usually off by 0.1 eV for each of its atoms, and seldom by over 0.3. Alloys and other metal-rich compounds of W are left out in r²SCAN+U, and one of them might lower the mixture."]}, "run_times": {"this_property": ["r²SCAN+U single point with band energies, 6 runs (10 atoms, 7×7×7 k-mesh, spin-polarised): from 9 s (bands at 40 k-points) to 35 s (bands at 320 k-points) on 16 vCPUs (Intel Xeon), summing to 1.8 min.", "r²SCAN+U single point with band energies (10 atoms, 7×7×7 k-mesh, bands at 1 k-point, spin-polarised): 11 s on 4 vCPUs (Intel Xeon).", "BoltzTraP2, band interpolation and Boltzmann transport (10 atoms, 6 bands, 665 irreducible k-points): 24 s on 4 vCPUs (AMD EPYC).", "Together these used 31 vCPU-minutes."]}}